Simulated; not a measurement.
{"material": "ReB₂ on Si(001)", "family": "metallic compounds on silicon and germanium", "design": {"semiconductor": "Si", "face": "(001)", "contact": "ReB2"}, "name": "ReB₂ on Si(001)", "semiconductor": "Si", "semiconductor_face": "(001)", "contact": "ReB2", "contact_structure": "relaxed from COD 2310090", "contact_space_group": "P6_3/mmc", "spin": "none, so any magnetic order is left out", "terminating_element": null, "segregated_element": null, "method": "Periodic cells of alternating semiconductor and contact, each with two interfaces and its own orientation of the contact, which takes the strain. The learned potential PET-MAD chose each cell's endings and arrangement. Our DFT code then relaxed all but the semiconductor's middle in r²SCAN (PAW, 480 eV). A barrier joins r²SCAN's Fermi level to the bulk's HSE06 band edges through the electrostatic potential in that middle, with spin–orbit coupling in the valence edge. It and the interface energy are means of the cell's two interfaces. The interface energy is against the bulk semiconductor and the strained contact, whose strain energy is the learned potential's, at the chemical potentials given, which are in the middle of any range that is left free, and against the pure element for any added atoms. That with no reservoir has each cell at the potentials that favour it least, of those that the two crystals allow. A relaxation has settled once its forces are under 0.12 eV/Å and the next step promises under 0.03 eV, or once they are under 0.35 eV/Å and two steps have gained under 0.03 eV.", "check_against_measurements": {"summary": "This method failed its comparison with measurements on such contacts. Against published barriers of 12 compound contacts on Si and Ge, half of them sputtered nitrides and most with one reading, it was 0.30 eV off (root mean square). The difference between two contacts was 0.36 eV off, which is worse than the 0.26 eV of predicting none, and had the right sign in only 7 of 18 pairs that differ by 0.2 eV or more. Three of the nitrides, including the worst miss, had an amorphous layer at the interface, which the calculation lacks, but it fails without them too. SiGe and interface energies are unchecked. So these values are this method's, and aren't known to be a real contact's.", "properties": {}}, "notes": ["every interface is clean and at 0 K; the search lets the outer 3 to 4 Å of each crystal mix, which for a reactive metal can take up most or all of the contact, as that may be only 11 Å thick", "the search is short and can miss the lowest arrangement, and the barriers have no image lowering or band bending", "the k-mesh is shifted to leave out the zone's centre, so states at a band's very edge aren't sampled; a negative barrier means that the Fermi level lies in the band, and its size is rough", "VASP supplied the band edges' small steps from the k-mesh to the true extrema, and the spin–orbit shift"], "caution": "Some of these results are doubtful; see the notes after them.", "electron_barrier_eV": 0.46, "hole_barrier_eV": 0.66, "hse06_band_gap_eV": 1.12, "interface_energy_J_per_m2": 2.58, "interface_energy_with_no_reservoir_J_per_m2": 3.52, "values_are": "means over the cells", "cells_without_a_result": 0, "barrier_standard_error_eV": 0.1, "barrier_standard_error_is": "from the 0.14 eV by which such a contact's cells usually scatter", "chemical_potentials_against_the_elements_eV": {"Si": 0.0, "Re": -0.69, "B": -0.34}, "cells": [{"contact_face": "(0001)", "contact_strains_percent": [4.2, -2.7], "area_angstrom2": 88.8, "formula": "B72Re50Si97", "electron_barrier_eV": 0.4, "hole_barrier_eV": 0.72, "interface_energy_J_per_m2": 2.52, "rough_electron_barriers_at_the_semiconductors_upper_and_lower_faces_from_the_field_in_its_middle_eV": [0.35, 0.45], "depth_of_the_deepest_atom_whose_bonding_differs_from_the_bulks_angstrom": 6.8, "k_mesh": [4, 4, 1], "largest_force_eV_per_angstrom": 0.102, "relaxation_settled": true, "thickest_mixed_layer_angstrom": 1.5, "contact_atoms": 122, "contact_atoms_over_3.6_angstrom_from_the_semiconductors": 75, "structure_from_the_learned_potential": {"lattice_angstrom": [[3.846, 7.693, 0.0], [-7.693, 7.693, 0.0], [2.473, 3.17, 34.035]], "species": ["B", "B", "B", "B", "B", "B", "B", "B", "B", "B", "B", "B", "B", "B", "B", "B", "B", "B", "B", "B", "B", "B", "B", "B", "Re", "Re", "Re", "Re", "Re", "Re", "Re", "Re", "Re", "Re", "Re", "Re", "Si", "Si", "Si", "Si", "Si", "Si", "Si", "Si", "Si", "Si", "Si", "Si", "Si", "Si", "Si", "Si", "Si", "Si", "Si", "Si", "Si", "Si", "Si", "Si", "Si", "Si", "Si", "Si", "Si", "Si", "Si", "Si", "Si", "Si", "Si", "Si", "Si", "Si", "Si", "Si", "Si", "Si", "Si", "Si", "Si", "Si", "Si", "Si", "Si", "Si", "Si", "Si", "Si", "Si", "Si", "Si", "Si", "Si", "Si", "Si", "Si", "Si", "Si", "Si", "Si", "Si", "Si", "Si", "Si", "Si", "Si", "Si", "Si", "Si", "Si", "Si", "Si", "Si", "Si", "Si", "Si", "Si", "Si", "Si", "Si", "Si", "Si", "Re", "Re", "Si", "Si", "Si", "Si", "Si", "Si", "Si", "Si", "Si", "Si", "Re", "Re", "Re", "Re", "Re", "Re", "Re", "Re", "Re", "Re", "Re", "Re", "B", "B", "B", "B", "B", "B", "B", "B", "B", "B", "B", "B", "B", "B", "B", "B", "B", "B", "B", "B", "B", "B", "B", "B", "Re", "Re", "Re", "Re", "Re", "Re", "Re", "Re", "Re", "Re", "Re", "Re", "B", "B", "B", "B", "B", "B", "B", "B", "B", "B", "B", "B", "B", "B", "B", "B", "B", "B", "B", "B", "B", "B", "B", "B", "Re", "Re", "Re", "Re", "Re", "Re", "Re", "Re", "Re", "Re", "Re", "Re"], "cartesian_positions_angstrom": [[-1.569, 6.208, -13.823], [-4.769, 11.334, -13.848], [-4.456, 6.209, -13.836], [0.035, 3.642, -13.833], [-6.052, 8.77, -13.845], [-2.85, 3.635, -13.827], [-1.89, 11.335, -13.806], [1.312, 6.213, -13.819], [-3.496, 13.902, -13.825], [-1.252, 1.081, -13.809], [-3.16, 8.773, -13.802], [-0.29, 8.772, -13.782], [-1.429, 4.507, -13.113], [-4.327, 4.504, -13.089], [1.444, 4.514, -13.115], [-4.624, 9.628, -13.113], [-3.039, 7.077, -13.097], [-3.35, 12.208, -13.088], [0.169, 1.944, -13.103], [-5.93, 7.073, -13.119], [-0.157, 7.082, -13.074], [2.725, 7.086, -13.088], [-1.75, 9.65, -13.034], [1.125, 9.624, -13.081], [-1.567, 6.192, -11.612], [-1.893, 11.382, -11.595], [-4.799, 11.325, -11.656], [-4.468, 6.233, -11.639], [-6.034, 8.765, -11.646], [-2.798, 3.612, -11.626], [0.054, 3.637, -11.616], [1.319, 6.211, -11.599], [-3.497, 13.932, -11.608], [-1.239, 1.11, -11.569], [-3.145, 8.742, -11.561], [-0.262, 8.752, -11.538], [-5.912, 7.151, -9.777], [1.431, 4.504, -9.765], [2.64, 7.14, -9.73], [0.248, 1.952, -9.781], [-3.043, 6.888, -9.724], [-4.033, 4.614, -9.834], [-4.595, 9.68, -9.813], [-3.702, 12.339, -9.784], [-1.378, 4.556, -9.759], [-0.154, 6.93, -9.701], [1.19, 9.743, -9.647], [-1.7, 9.089, -9.531], [-1.939, 11.233, -8.9], [-5.994, 9.722, -7.915], [-1.874, 7.563, -7.701], [-1.948, 3.61, -7.681], [-5.772, 7.154, -7.379], [1.961, 6.996, -7.457], [1.864, 4.477, -7.409], [3.816, 7.635, -6.136], [-0.079, 3.842, -6.176], [0.011, 7.654, -6.211], [0.096, 11.564, -6.104], [-3.764, 7.676, -6.194], [-3.907, 11.588, -6.073], [-1.907, 12.363, -6.966], [0.0, 1.923, -4.76], [0.0, 5.77, -4.76], [0.0, 9.616, -4.76], [-3.846, 5.77, -4.76], [-3.846, 9.616, -4.76], [-3.846, 13.462, -4.76], [-1.923, 13.462, -3.4], [-5.77, 9.616, -3.4], [1.923, 5.77, -3.4], [1.923, 9.616, -3.4], [-1.923, 5.77, -3.4], [-1.923, 9.616, -3.4], [-5.77, 7.693, -2.04], [-5.77, 11.539, -2.04], [1.923, 7.693, -2.04], [-1.923, 3.846, -2.04], [-1.923, 7.693, -2.04], [-1.923, 11.539, -2.04], [0.0, 11.539, -0.68], [-3.846, 7.693, -0.68], [-3.846, 11.539, -0.68], [3.846, 7.693, -0.68], [0.0, 3.846, -0.68], [0.0, 7.693, -0.68], [-3.846, 5.77, 0.68], [-3.846, 9.616, 0.68], [-3.846, 13.462, 0.68], [0.0, 1.923, 0.68], [0.0, 5.77, 0.68], [0.0, 9.616, 0.68], [1.923, 9.616, 2.04], [-1.923, 5.77, 2.04], [-1.923, 9.616, 2.04], [-1.923, 13.462, 2.04], [-5.77, 9.616, 2.04], [1.923, 5.77, 2.04], [-1.923, 3.846, 3.4], [-1.923, 7.693, 3.4], [-1.923, 11.539, 3.4], [-5.77, 7.693, 3.4], [-5.77, 11.539, 3.4], [1.923, 7.693, 3.4], [3.846, 7.693, 4.76], [0.0, 3.846, 4.76], [0.0, 7.693, 4.76], [0.0, 11.539, 4.76], [-3.846, 7.693, 4.76], [-3.846, 11.539, 4.76], [-1.897, 10.415, 7.243], [-0.183, 1.983, 6.233], [0.12, 5.778, 6.046], [0.027, 9.63, 6.104], [-3.797, 5.58, 6.268], [-3.768, 9.668, 6.053], [-3.864, 13.327, 6.31], [-5.726, 7.031, 6.63], [-2.245, 7.515, 8.592], [-5.708, 9.266, 7.25], [-1.715, 5.605, 7.409], [1.837, 5.882, 7.632], [-2.295, 2.152, 7.88], [-1.856, 12.831, 8.012], [0.046, 1.928, 8.824], [2.184, 7.787, 9.091], [-3.905, 3.741, 9.173], [-1.942, 9.64, 9.459], [-4.04, 6.274, 9.37], [-6.376, 7.157, 9.284], [1.201, 4.23, 9.275], [-1.332, 4.083, 9.272], [-3.649, 11.967, 9.409], [-0.189, 6.786, 9.466], [-4.978, 9.375, 9.456], [-0.015, 0.068, 11.224], [-2.133, 12.829, 11.196], [-4.76, 7.678, 11.257], [-3.478, 10.247, 11.232], [-0.209, 5.128, 11.266], [-3.074, 5.047, 11.256], [2.622, 5.123, 11.265], [1.309, 2.574, 11.292], [-0.509, 10.231, 11.295], [-1.488, 2.514, 11.306], [-1.843, 7.667, 11.213], [1.046, 7.734, 11.311], [-6.17, 6.819, 12.678], [-3.572, 11.962, 12.681], [-0.691, 11.94, 12.691], [2.499, 6.82, 12.718], [-1.973, 9.371, 12.714], [-4.881, 9.389, 12.738], [-1.629, 4.23, 12.74], [-0.386, 6.834, 12.736], [-3.251, 6.802, 12.704], [-0.056, 1.694, 12.749], [1.242, 4.254, 12.746], [0.91, 9.386, 12.76], [-2.163, 12.814, 13.415], [0.07, -0.012, 13.431], [-4.735, 7.679, 13.45], [2.649, 5.128, 13.448], [-1.854, 7.681, 13.442], [-3.449, 10.251, 13.445], [-0.567, 10.247, 13.466], [-1.525, 2.557, 13.476], [-3.122, 5.112, 13.451], [1.358, 2.558, 13.47], [-0.24, 5.124, 13.473], [1.032, 7.685, 13.479], [-3.562, 11.954, 14.944], [-1.968, 9.384, 14.96], [-0.368, 6.822, 14.974], [1.245, 4.261, 14.976], [-4.85, 9.386, 14.965], [-3.247, 6.817, 14.958], [-1.642, 4.256, 14.98], [-0.042, 1.69, 14.975], [-6.135, 6.818, 14.947], [-0.682, 11.953, 14.958], [0.92, 9.389, 14.992], [2.526, 6.821, 14.967], [-3.45, 10.248, 16.466], [-1.85, 7.68, 16.476], [-0.243, 5.117, 16.486], [1.359, 2.554, 16.481], [-4.733, 7.679, 16.468], [-3.128, 5.116, 16.482], [-1.525, 2.554, 16.49], [0.078, -0.012, 16.47], [-2.165, 12.811, 16.462], [-0.565, 10.248, 16.477], [1.038, 7.681, 16.48], [2.644, 5.118, 16.473], [-3.579, 11.945, 17.18], [-1.979, 9.379, 17.19], [-0.377, 6.813, 17.199], [1.228, 4.252, 17.2], [-4.864, 9.378, 17.19], [-3.261, 6.812, 17.194], [-1.659, 4.252, 17.207], [-0.055, 1.688, 17.2], [-6.144, 6.814, 17.182], [-0.694, 11.945, 17.192], [0.906, 9.381, 17.206], [2.511, 6.814, 17.191], [-3.462, 10.239, 18.696], [-1.861, 7.673, 18.711], [-0.257, 5.106, 18.719], [1.346, 2.55, 18.714], [-4.74, 7.675, 18.704], [-3.138, 5.111, 18.728], [-1.539, 2.552, 18.722], [0.065, -0.015, 18.698], [-2.171, 12.801, 18.694], [-0.576, 10.244, 18.709], [1.028, 7.674, 18.704], [2.629, 5.111, 18.704]]}, "structure_relaxed_in_r2scan": {"lattice_angstrom": [[3.846, 7.693, 0.0], [-7.693, 7.693, 0.0], [2.45, 3.149, 33.968]], "species": ["B", "B", "B", "B", "B", "B", "B", "B", "B", "B", "B", "B", "B", "B", "B", "B", "B", "B", "B", "B", "B", "B", "B", "B", "Re", "Re", "Re", "Re", "Re", "Re", "Re", "Re", "Re", "Re", "Re", "Re", "Si", "Si", "Si", "Si", "Si", "Si", "Si", "Si", "Si", "Si", "Si", "Si", "Si", "Si", "Si", "Si", "Si", "Si", "Si", "Si", "Si", "Si", "Si", "Si", "Si", "Si", "Si", "Si", "Si", "Si", "Si", "Si", "Si", "Si", "Si", "Si", "Si", "Si", "Si", "Si", "Si", "Si", "Si", "Si", "Si", "Si", "Si", "Si", "Si", "Si", "Si", "Si", "Si", "Si", "Si", "Si", "Si", "Si", "Si", "Si", "Si", "Si", "Si", "Si", "Si", "Si", "Si", "Si", "Si", "Si", "Si", "Si", "Si", "Si", "Si", "Si", "Si", "Si", "Si", "Si", "Si", "Si", "Si", "Si", "Si", "Si", "Si", "Re", "Re", "Si", "Si", "Si", "Si", "Si", "Si", "Si", "Si", "Si", "Si", "Re", "Re", "Re", "Re", "Re", "Re", "Re", "Re", "Re", "Re", "Re", "Re", "B", "B", "B", "B", "B", "B", "B", "B", "B", "B", "B", "B", "B", "B", "B", "B", "B", "B", "B", "B", "B", "B", "B", "B", "Re", "Re", "Re", "Re", "Re", "Re", "Re", "Re", "Re", "Re", "Re", "Re", "B", "B", "B", "B", "B", "B", "B", "B", "B", "B", "B", "B", "B", "B", "B", "B", "B", "B", "B", "B", "B", "B", "B", "B", "Re", "Re", "Re", "Re", "Re", "Re", "Re", "Re", "Re", "Re", "Re", "Re"], "cartesian_positions_angstrom": [[-1.568, 6.207, -13.801], [-4.77, 11.338, -13.824], [-4.453, 6.209, -13.803], [0.037, 3.64, -13.809], [-6.048, 8.774, -13.824], [-2.854, 3.637, -13.82], [-1.891, 11.334, -13.767], [1.316, 6.212, -13.792], [-3.495, 13.907, -13.786], [-1.244, 1.079, -13.778], [-3.152, 8.772, -13.763], [-0.284, 8.768, -13.742], [-1.429, 4.507, -13.097], [-4.331, 4.51, -13.072], [1.445, 4.514, -13.088], [-4.618, 9.634, -13.082], [-3.034, 7.077, -13.062], [-3.343, 12.217, -13.052], [0.179, 1.944, -13.073], [-5.921, 7.08, -13.084], [-0.148, 7.078, -13.038], [2.732, 7.086, -13.049], [-1.743, 9.656, -12.993], [1.133, 9.624, -13.044], [-1.568, 6.171, -11.594], [-1.89, 11.374, -11.564], [-4.786, 11.338, -11.633], [-4.465, 6.23, -11.609], [-6.016, 8.77, -11.629], [-2.814, 3.628, -11.631], [0.046, 3.647, -11.597], [1.326, 6.194, -11.574], [-3.49, 13.949, -11.556], [-1.227, 1.103, -11.525], [-3.133, 8.746, -11.533], [-0.266, 8.757, -11.484], [-5.877, 7.18, -9.769], [1.442, 4.465, -9.772], [2.616, 7.122, -9.734], [0.292, 1.974, -9.801], [-3.016, 6.837, -9.699], [-4.025, 4.605, -9.813], [-4.587, 9.721, -9.807], [-3.721, 12.357, -9.753], [-1.412, 4.544, -9.761], [-0.157, 6.874, -9.677], [1.207, 9.801, -9.7], [-1.711, 9.092, -9.492], [-1.959, 11.237, -8.874], [-6.017, 9.742, -7.88], [-1.89, 7.564, -7.668], [-1.97, 3.599, -7.689], [-5.774, 7.133, -7.349], [1.942, 7.042, -7.436], [1.894, 4.593, -7.427], [3.821, 7.641, -6.117], [-0.056, 3.819, -6.201], [-0.014, 7.664, -6.193], [0.094, 11.559, -6.093], [-3.783, 7.686, -6.181], [-3.922, 11.587, -6.086], [-1.908, 12.356, -6.955], [0.0, 1.923, -4.76], [0.0, 5.77, -4.76], [0.0, 9.616, -4.76], [-3.846, 5.77, -4.76], [-3.846, 9.616, -4.76], [-3.846, 13.462, -4.76], [-1.923, 13.462, -3.4], [-5.77, 9.616, -3.4], [1.923, 5.77, -3.4], [1.923, 9.616, -3.4], [-1.923, 5.77, -3.4], [-1.923, 9.616, -3.4], [-5.77, 7.693, -2.04], [-5.77, 11.539, -2.04], [1.923, 7.693, -2.04], [-1.923, 3.846, -2.04], [-1.923, 7.693, -2.04], [-1.923, 11.539, -2.04], [0.0, 11.539, -0.68], [-3.846, 7.693, -0.68], [-3.846, 11.539, -0.68], [3.846, 7.693, -0.68], [0.0, 3.846, -0.68], [0.0, 7.693, -0.68], [-3.846, 5.77, 0.68], [-3.846, 9.616, 0.68], [-3.846, 13.462, 0.68], [0.0, 1.923, 0.68], [0.0, 5.77, 0.68], [0.0, 9.616, 0.68], [1.923, 9.616, 2.04], [-1.923, 5.77, 2.04], [-1.923, 9.616, 2.04], [-1.923, 13.462, 2.04], [-5.77, 9.616, 2.04], [1.923, 5.77, 2.04], [-1.923, 3.846, 3.4], [-1.923, 7.693, 3.4], [-1.923, 11.539, 3.4], [-5.77, 7.693, 3.4], [-5.77, 11.539, 3.4], [1.923, 7.693, 3.4], [3.846, 7.693, 4.76], [0.0, 3.846, 4.76], [0.0, 7.693, 4.76], [0.0, 11.539, 4.76], [-3.846, 7.693, 4.76], [-3.846, 11.539, 4.76], [-1.905, 10.469, 7.283], [-0.194, 1.984, 6.216], [0.12, 5.786, 6.031], [-0.009, 9.634, 6.127], [-3.809, 5.609, 6.225], [-3.745, 9.671, 6.064], [-3.841, 13.339, 6.302], [-5.722, 7.109, 6.696], [-2.131, 7.519, 8.464], [-5.732, 9.367, 7.23], [-1.741, 5.553, 7.34], [1.84, 5.919, 7.594], [-2.246, 2.146, 7.843], [-1.81, 12.884, 7.987], [0.054, 2.049, 8.828], [2.182, 7.817, 9.088], [-3.929, 3.786, 9.22], [-1.941, 9.603, 9.443], [-3.918, 6.337, 9.406], [-6.358, 6.975, 9.422], [1.207, 4.279, 9.255], [-1.398, 4.076, 9.263], [-3.607, 11.957, 9.443], [-0.158, 6.748, 9.486], [-5.081, 9.297, 9.494], [-0.046, 0.062, 11.176], [-2.12, 12.789, 11.226], [-4.794, 7.645, 11.278], [-3.498, 10.218, 11.193], [-0.213, 5.102, 11.252], [-3.09, 5.019, 11.285], [2.625, 5.086, 11.275], [1.292, 2.545, 11.324], [-0.518, 10.198, 11.305], [-1.498, 2.498, 11.329], [-1.876, 7.612, 11.198], [1.038, 7.728, 11.323], [-6.182, 6.783, 12.704], [-3.578, 11.928, 12.689], [-0.696, 11.902, 12.717], [2.482, 6.791, 12.707], [-1.998, 9.339, 12.7], [-4.897, 9.367, 12.741], [-1.639, 4.207, 12.746], [-0.404, 6.808, 12.723], [-3.272, 6.776, 12.715], [-0.079, 1.679, 12.76], [1.242, 4.224, 12.752], [0.887, 9.367, 12.775], [-2.166, 12.785, 13.436], [0.054, -0.034, 13.434], [-4.747, 7.658, 13.472], [2.648, 5.104, 13.453], [-1.868, 7.654, 13.429], [-3.457, 10.225, 13.437], [-0.581, 10.22, 13.478], [-1.536, 2.542, 13.482], [-3.125, 5.09, 13.472], [1.356, 2.537, 13.49], [-0.245, 5.1, 13.481], [1.019, 7.667, 13.488], [-3.585, 11.922, 14.93], [-1.994, 9.354, 14.935], [-0.394, 6.798, 14.943], [1.221, 4.238, 14.967], [-4.865, 9.358, 14.953], [-3.275, 6.794, 14.949], [-1.662, 4.228, 14.972], [-0.069, 1.659, 14.966], [-6.163, 6.797, 14.935], [-0.695, 11.919, 14.956], [0.892, 9.368, 14.99], [2.504, 6.795, 14.956], [-3.461, 10.228, 16.462], [-1.869, 7.66, 16.466], [-0.258, 5.097, 16.484], [1.342, 2.536, 16.474], [-4.751, 7.659, 16.462], [-3.141, 5.098, 16.48], [-1.541, 2.534, 16.485], [0.061, -0.032, 16.467], [-2.178, 12.791, 16.453], [-0.58, 10.228, 16.471], [1.022, 7.66, 16.465], [2.628, 5.103, 16.464], [-3.595, 11.924, 17.162], [-1.995, 9.356, 17.168], [-0.4, 6.793, 17.175], [1.207, 4.232, 17.182], [-4.884, 9.359, 17.175], [-3.284, 6.789, 17.18], [-1.68, 4.23, 17.194], [-0.076, 1.668, 17.185], [-6.164, 6.793, 17.168], [-0.71, 11.922, 17.179], [0.883, 9.359, 17.195], [2.487, 6.793, 17.176], [-3.473, 10.22, 18.678], [-1.882, 7.659, 18.683], [-0.272, 5.087, 18.701], [1.333, 2.531, 18.699], [-4.753, 7.666, 18.686], [-3.15, 5.091, 18.708], [-1.555, 2.537, 18.705], [0.049, -0.034, 18.676], [-2.181, 12.788, 18.679], [-0.587, 10.232, 18.687], [1.015, 7.658, 18.674], [2.62, 5.093, 18.685]]}}, {"contact_face": "(0001)", "contact_strains_percent": [-0.9, -4.6], "area_angstrom2": 103.6, "formula": "B90Re64Si107", "electron_barrier_eV": 0.52, "hole_barrier_eV": 0.6, "interface_energy_J_per_m2": 2.64, "depth_of_the_deepest_atom_whose_bonding_differs_from_the_bulks_angstrom": 5.4, "k_mesh": [4, 2, 1], "largest_force_eV_per_angstrom": 0.223, "relaxation_settled": true, "thickest_mixed_layer_angstrom": 0.7, "contact_atoms": 154, "contact_atoms_over_3.6_angstrom_from_the_semiconductors": 101, "structure_from_the_learned_potential": {"lattice_angstrom": [[3.846, 7.693, 0.0], [-11.539, 3.846, 0.0], [0.413, 0.845, 33.592]], "species": ["B", "B", "B", "B", "B", "B", "B", "B", "B", "B", "B", "B", "B", "B", "B", "B", "B", "B", "B", "B", "B", "B", "B", "B", "B", "B", "B", "B", "B", "B", "Re", "Re", "Re", "Re", "Re", "Re", "Re", "Re", "Re", "Re", "Re", "Re", "Re", "Re", "Re", "Si", "Si", "Si", "Si", "Si", "Si", "Si", "Si", "Si", "Si", "Si", "Si", "Re", "Re", "Si", "Si", "Si", "Si", "Si", "Si", "Si", "Si", "Si", "Si", "Si", "Si", "Si", "Si", "Si", "Si", "Si", "Si", "Si", "Si", "Si", "Si", "Si", "Si", "Si", "Si", "Si", "Si", "Si", "Si", "Si", "Si", "Si", "Si", "Si", "Si", "Si", "Si", "Si", "Si", "Si", "Si", "Si", "Si", "Si", "Si", "Si", "Si", "Si", "Si", "Si", "Si", "Si", "Si", "Si", "Si", "Si", "Si", "Si", "Si", "Si", "Si", "Si", "Si", "Si", "Si", "Si", "Si", "Si", "Si", "Si", "Si", "Si", "Si", "Si", "Si", "Si", "Si", "Si", "Si", "Si", "Si", "Si", "Re", "Re", "Si", "Si", "Si", "Si", "Si", "Si", "Si", "Si", "Si", "Si", "Si", "Si", "Re", "Re", "Re", "Re", "Re", "Re", "Re", "Re", "Re", "Re", "Re", "Re", "Re", "Re", "Re", "B", "B", "B", "B", "B", "B", "B", "B", "B", "B", "B", "B", "B", "B", "B", "B", "B", "B", "B", "B", "B", "B", "B", "B", "B", "B", "B", "B", "B", "B", "Re", "Re", "Re", "Re", "Re", "Re", "Re", "Re", "Re", "Re", "Re", "Re", "Re", "Re", "Re", "B", "B", "B", "B", "B", "B", "B", "B", "B", "B", "B", "B", "B", "B", "B", "B", "B", "B", "B", "B", "B", "B", "B", "B", "B", "B", "B", "B", "B", "B", "Re", "Re", "Re", "Re", "Re", "Re", "Re", "Re", "Re", "Re", "Re", "Re", "Re", "Re", "Re"], "cartesian_positions_angstrom": [[-8.374, 5.491, -13.306], [-7.089, 8.06, -13.291], [-5.556, 5.74, -13.286], [0.344, 1.401, -13.277], [-6.84, 3.173, -13.277], [-2.737, 6.002, -13.267], [-1.453, 8.567, -13.265], [0.088, 6.269, -13.255], [-4.272, 8.307, -13.256], [2.909, 6.527, -13.256], [-5.808, 10.615, -13.253], [-4.018, 3.437, -13.25], [1.621, 3.972, -13.26], [-1.198, 3.703, -13.245], [-2.478, 1.146, -13.239], [-8.442, 7.129, -12.592], [-6.912, 4.798, -12.582], [-9.708, 4.548, -12.568], [-5.612, 7.372, -12.556], [-2.791, 7.632, -12.55], [-4.08, 5.063, -12.547], [-5.358, 2.492, -12.55], [-1.002, 0.467, -12.54], [0.026, 7.901, -12.538], [-7.149, 9.683, -12.543], [-1.256, 5.34, -12.533], [-4.349, 9.93, -12.528], [1.568, 5.607, -12.527], [0.285, 3.027, -12.524], [-2.545, 2.77, -12.493], [-8.399, 5.532, -11.139], [-7.121, 8.033, -11.118], [0.387, 1.36, -11.095], [1.649, 3.97, -11.095], [-1.449, 8.54, -11.072], [-2.752, 6.013, -11.06], [-5.592, 5.722, -11.076], [-6.829, 3.161, -11.065], [-1.163, 3.725, -11.052], [2.946, 6.551, -11.048], [-5.855, 10.637, -11.034], [0.092, 6.28, -11.04], [-4.048, 3.434, -11.015], [-2.482, 1.125, -11.017], [-4.239, 8.29, -11.01], [-7.133, 4.769, -9.213], [-5.692, 7.314, -9.241], [-4.119, 5.105, -9.173], [-4.196, 9.89, -9.115], [-0.804, 2.174, -9.102], [-1.345, 5.545, -9.048], [1.62, 6.029, -8.992], [-9.633, 5.779, -9.01], [-7.24, 9.324, -9.123], [-5.523, 2.348, -8.98], [-3.141, 2.37, -8.951], [-2.77, 7.64, -8.758], [-0.254, 7.8, -8.688], [-11.288, 3.899, -8.609], [1.862, 3.948, -7.693], [-9.113, 3.66, -7.67], [1.896, 7.908, -7.481], [-1.956, 3.889, -7.478], [-5.685, 4.447, -7.303], [-5.83, 6.916, -7.004], [-0.004, 0.006, -6.131], [0.02, 3.829, -6.163], [-7.581, 3.853, -5.988], [-7.832, 7.698, -6.142], [-0.109, 7.706, -6.182], [-3.802, 3.859, -6.021], [-3.756, 7.652, -6.264], [0.0, 1.923, -4.76], [0.0, 5.77, -4.76], [-7.693, 5.77, -4.76], [-7.693, 9.616, -4.76], [-3.846, 1.923, -4.76], [-3.846, 5.77, -4.76], [-3.846, 9.616, -4.76], [-5.77, 9.616, -3.4], [-9.616, 5.77, -3.4], [-5.77, 1.923, -3.4], [-5.77, 5.77, -3.4], [1.923, 5.77, -3.4], [-1.923, 1.923, -3.4], [-1.923, 5.77, -3.4], [-9.616, 3.846, -2.04], [-9.616, 7.693, -2.04], [-5.77, 3.846, -2.04], [-5.77, 7.693, -2.04], [1.923, 7.693, -2.04], [-1.923, 3.846, -2.04], [-1.923, 7.693, -2.04], [-3.846, 7.693, -0.68], [-7.693, 3.846, -0.68], [0.0, 7.693, -0.68], [-3.846, 3.846, -0.68], [-7.693, 7.693, -0.68], [0.0, 0.0, -0.68], [0.0, 3.846, -0.68], [-3.846, 9.616, 0.68], [-7.693, 5.77, 0.68], [-3.846, 1.923, 0.68], [-3.846, 5.77, 0.68], [-7.693, 9.616, 0.68], [0.0, 1.923, 0.68], [0.0, 5.77, 0.68], [-1.923, 5.77, 2.04], [-5.77, 1.923, 2.04], [1.923, 5.77, 2.04], [-1.923, 1.923, 2.04], [-5.77, 5.77, 2.04], [-5.77, 9.616, 2.04], [-9.616, 5.77, 2.04], [-1.923, 7.693, 3.4], [-5.77, 3.846, 3.4], [1.923, 7.693, 3.4], [-1.923, 3.846, 3.4], [-5.77, 7.693, 3.4], [-9.616, 3.846, 3.4], [-9.616, 7.693, 3.4], [0.0, 3.846, 4.76], [0.0, 7.693, 4.76], [-7.693, 7.693, 4.76], [0.0, 0.0, 4.76], [-3.846, 3.846, 4.76], [-3.846, 7.693, 4.76], [-7.693, 3.846, 4.76], [0.008, 5.802, 6.134], [-3.871, 1.914, 6.077], [-7.756, 9.661, 6.125], [-0.027, 1.896, 6.151], [-3.794, 5.729, 6.113], [-3.891, 9.589, 6.175], [-7.652, 5.784, 6.167], [-1.973, 1.19, 7.258], [-5.852, 10.359, 7.338], [-5.668, 5.122, 7.429], [-5.776, 2.572, 7.355], [-9.616, 5.194, 7.352], [-1.899, 5.669, 7.56], [1.888, 6.277, 7.571], [-7.694, 6.204, 8.818], [-4.031, 9.396, 8.821], [-2.726, 7.186, 9.178], [-9.428, 8.06, 9.167], [-6.607, 8.788, 9.27], [-5.194, 6.792, 9.294], [-3.602, 4.303, 9.335], [-0.732, 4.531, 9.366], [3.412, 7.373, 9.392], [0.471, 7.053, 9.404], [-1.964, 1.981, 9.413], [-9.106, 3.952, 9.408], [-4.965, 1.731, 9.41], [-6.625, 3.937, 9.414], [-3.696, 5.949, 11.231], [-4.976, 3.386, 11.268], [2.001, 6.398, 11.285], [0.439, 8.741, 11.26], [-8.004, 7.926, 11.282], [-2.122, 3.632, 11.265], [-0.864, 6.181, 11.28], [-6.724, 10.524, 11.307], [-2.441, 8.51, 11.295], [0.713, 3.85, 11.3], [-0.567, 1.299, 11.312], [-9.277, 5.462, 11.322], [-6.512, 5.677, 11.32], [-5.176, 8.288, 11.328], [-7.796, 3.041, 11.388], [0.506, 7.107, 12.756], [2.047, 4.788, 12.767], [3.32, 7.37, 12.774], [-3.602, 4.303, 12.764], [-4.885, 1.731, 12.768], [-2.327, 6.861, 12.766], [-5.145, 6.603, 12.773], [-0.771, 4.554, 12.768], [-6.681, 8.903, 12.79], [-2.058, 1.982, 12.772], [-6.432, 4.038, 12.797], [-9.247, 3.796, 12.801], [0.757, 2.242, 12.791], [-7.952, 6.341, 12.802], [-3.856, 9.156, 12.85], [1.976, 6.43, 13.482], [-3.665, 5.925, 13.483], [-0.846, 6.18, 13.485], [-4.944, 3.357, 13.497], [0.439, 8.742, 13.486], [0.694, 3.869, 13.492], [-8.024, 7.972, 13.5], [-0.589, 1.306, 13.498], [-2.127, 3.618, 13.49], [-6.746, 10.539, 13.511], [-9.31, 5.412, 13.508], [-6.48, 5.662, 13.51], [-2.375, 8.482, 13.508], [-5.208, 8.222, 13.52], [-7.771, 3.104, 13.544], [0.764, 2.245, 15.038], [2.047, 4.808, 15.026], [-0.771, 4.553, 15.026], [-3.589, 4.296, 15.022], [3.328, 7.372, 15.03], [0.512, 7.115, 15.021], [-2.309, 6.856, 15.027], [-5.127, 6.599, 15.034], [-7.952, 6.346, 15.035], [-2.054, 1.988, 15.026], [-4.87, 1.729, 15.027], [-3.846, 9.162, 15.053], [-6.672, 8.91, 15.037], [-6.408, 4.037, 15.044], [-9.238, 3.785, 15.046], [-9.312, 5.409, 16.559], [-8.03, 7.973, 16.551], [0.69, 3.871, 16.557], [-2.126, 3.612, 16.558], [-6.747, 10.537, 16.56], [1.973, 6.435, 16.555], [-0.843, 6.176, 16.555], [-3.663, 5.917, 16.556], [-6.487, 5.661, 16.556], [-0.592, 1.306, 16.558], [0.439, 8.74, 16.555], [-2.38, 8.481, 16.56], [-5.206, 8.225, 16.561], [-4.945, 3.352, 16.557], [-7.77, 3.098, 16.568], [0.754, 2.243, 17.273], [2.035, 4.807, 17.266], [-0.783, 4.547, 17.272], [-3.599, 4.286, 17.268], [3.318, 7.37, 17.271], [0.5, 7.112, 17.268], [-2.317, 6.851, 17.268], [-5.138, 6.594, 17.267], [-7.963, 6.342, 17.265], [-2.065, 1.985, 17.272], [-4.881, 1.722, 17.269], [-3.857, 9.159, 17.278], [-6.681, 8.906, 17.269], [-6.421, 4.028, 17.272], [-9.245, 3.776, 17.275], [-9.319, 5.4, 18.792], [-8.04, 7.973, 18.78], [0.681, 3.873, 18.804], [-2.137, 3.609, 18.814], [-6.753, 10.536, 18.8], [1.965, 6.435, 18.803], [-0.853, 6.173, 18.803], [-3.672, 5.909, 18.798], [-6.496, 5.654, 18.784], [-0.602, 1.306, 18.803], [0.43, 8.739, 18.804], [-2.393, 8.477, 18.798], [-5.211, 8.222, 18.796], [-4.954, 3.348, 18.796], [-7.781, 3.089, 18.809]]}, "structure_relaxed_in_r2scan": {"lattice_angstrom": [[3.846, 7.693, 0.0], [-11.539, 3.846, 0.0], [0.349, 0.841, 33.6]], "species": ["B", "B", "B", "B", "B", "B", "B", "B", "B", "B", "B", "B", "B", "B", "B", "B", "B", "B", "B", "B", "B", "B", "B", "B", "B", "B", "B", "B", "B", "B", "Re", "Re", "Re", "Re", "Re", "Re", "Re", "Re", "Re", "Re", "Re", "Re", "Re", "Re", "Re", "Si", "Si", "Si", "Si", "Si", "Si", "Si", "Si", "Si", "Si", "Si", "Si", "Re", "Re", "Si", "Si", "Si", "Si", "Si", "Si", "Si", "Si", "Si", "Si", "Si", "Si", "Si", "Si", "Si", "Si", "Si", "Si", "Si", "Si", "Si", "Si", "Si", "Si", "Si", "Si", "Si", "Si", "Si", "Si", "Si", "Si", "Si", "Si", "Si", "Si", "Si", "Si", "Si", "Si", "Si", "Si", "Si", "Si", "Si", "Si", "Si", "Si", "Si", "Si", "Si", "Si", "Si", "Si", "Si", "Si", "Si", "Si", "Si", "Si", "Si", "Si", "Si", "Si", "Si", "Si", "Si", "Si", "Si", "Si", "Si", "Si", "Si", "Si", "Si", "Si", "Si", "Si", "Si", "Si", "Si", "Si", "Si", "Re", "Re", "Si", "Si", "Si", "Si", "Si", "Si", "Si", "Si", "Si", "Si", "Si", "Si", "Re", "Re", "Re", "Re", "Re", "Re", "Re", "Re", "Re", "Re", "Re", "Re", "Re", "Re", "Re", "B", "B", "B", "B", "B", "B", "B", "B", "B", "B", "B", "B", "B", "B", "B", "B", "B", "B", "B", "B", "B", "B", "B", "B", "B", "B", "B", "B", "B", "B", "Re", "Re", "Re", "Re", "Re", "Re", "Re", "Re", "Re", "Re", "Re", "Re", "Re", "Re", "Re", "B", "B", "B", "B", "B", "B", "B", "B", "B", "B", "B", "B", "B", "B", "B", "B", "B", "B", "B", "B", "B", "B", "B", "B", "B", "B", "B", "B", "B", "B", "Re", "Re", "Re", "Re", "Re", "Re", "Re", "Re", "Re", "Re", "Re", "Re", "Re", "Re", "Re"], "cartesian_positions_angstrom": [[-8.397, 5.498, -13.365], [-7.113, 8.069, -13.344], [-5.581, 5.749, -13.326], [0.315, 1.401, -13.331], [-6.862, 3.186, -13.314], [-2.763, 6.015, -13.297], [-1.476, 8.579, -13.31], [0.061, 6.277, -13.301], [-4.292, 8.322, -13.284], [2.878, 6.533, -13.314], [-5.826, 10.619, -13.303], [-4.037, 3.449, -13.278], [1.594, 3.981, -13.311], [-1.218, 3.715, -13.289], [-2.499, 1.156, -13.285], [-8.463, 7.142, -12.656], [-6.935, 4.817, -12.616], [-9.733, 4.561, -12.632], [-5.635, 7.386, -12.59], [-2.816, 7.643, -12.569], [-4.106, 5.077, -12.566], [-5.382, 2.514, -12.573], [-1.029, 0.473, -12.588], [0.016, 7.912, -12.581], [-7.174, 9.697, -12.592], [-1.276, 5.348, -12.573], [-4.37, 9.948, -12.562], [1.538, 5.61, -12.583], [0.263, 3.029, -12.585], [-2.553, 2.784, -12.528], [-8.458, 5.551, -11.205], [-7.163, 8.037, -11.183], [0.349, 1.343, -11.155], [1.626, 3.969, -11.174], [-1.458, 8.549, -11.12], [-2.778, 6.022, -11.08], [-5.638, 5.742, -11.098], [-6.874, 3.19, -11.098], [-1.171, 3.725, -11.094], [2.9, 6.532, -11.089], [-5.885, 10.656, -11.093], [0.06, 6.286, -11.07], [-4.061, 3.439, -11.009], [-2.492, 1.139, -11.053], [-4.27, 8.31, -11.009], [-7.171, 4.842, -9.229], [-5.754, 7.322, -9.271], [-4.173, 5.126, -9.186], [-4.143, 9.915, -9.109], [-0.785, 2.218, -9.169], [-1.39, 5.521, -9.084], [1.575, 5.935, -9.079], [-9.576, 5.74, -8.992], [-7.217, 9.4, -9.228], [-5.526, 2.345, -9.016], [-3.138, 2.361, -8.952], [-2.744, 7.738, -8.732], [-0.24, 7.775, -8.702], [-11.292, 3.935, -8.604], [1.852, 3.91, -7.67], [-9.116, 3.641, -7.654], [1.897, 7.826, -7.544], [-2.01, 3.898, -7.444], [-5.701, 4.469, -7.298], [-5.849, 6.924, -7.042], [0.011, 0.006, -6.128], [-0.002, 3.825, -6.168], [-7.589, 3.847, -5.987], [-7.827, 7.705, -6.139], [-0.058, 7.699, -6.172], [-3.846, 3.857, -6.011], [-3.794, 7.671, -6.272], [0.0, 1.923, -4.76], [0.0, 5.77, -4.76], [-7.693, 5.77, -4.76], [-7.693, 9.616, -4.76], [-3.846, 1.923, -4.76], [-3.846, 5.77, -4.76], [-3.846, 9.616, -4.76], [-5.77, 9.616, -3.4], [-9.616, 5.77, -3.4], [-5.77, 1.923, -3.4], [-5.77, 5.77, -3.4], [1.923, 5.77, -3.4], [-1.923, 1.923, -3.4], [-1.923, 5.77, -3.4], [-9.616, 3.846, -2.04], [-9.616, 7.693, -2.04], [-5.77, 3.846, -2.04], [-5.77, 7.693, -2.04], [1.923, 7.693, -2.04], [-1.923, 3.846, -2.04], [-1.923, 7.693, -2.04], [-3.846, 7.693, -0.68], [-7.693, 3.846, -0.68], [0.0, 7.693, -0.68], [-3.846, 3.846, -0.68], [-7.693, 7.693, -0.68], [0.0, 0.0, -0.68], [0.0, 3.846, -0.68], [-3.846, 9.616, 0.68], [-7.693, 5.77, 0.68], [-3.846, 1.923, 0.68], [-3.846, 5.77, 0.68], [-7.693, 9.616, 0.68], [0.0, 1.923, 0.68], [0.0, 5.77, 0.68], [-1.923, 5.77, 2.04], [-5.77, 1.923, 2.04], [1.923, 5.77, 2.04], [-1.923, 1.923, 2.04], [-5.77, 5.77, 2.04], [-5.77, 9.616, 2.04], [-9.616, 5.77, 2.04], [-1.923, 7.693, 3.4], [-5.77, 3.846, 3.4], [1.923, 7.693, 3.4], [-1.923, 3.846, 3.4], [-5.77, 7.693, 3.4], [-9.616, 3.846, 3.4], [-9.616, 7.693, 3.4], [0.0, 3.846, 4.76], [0.0, 7.693, 4.76], [-7.693, 7.693, 4.76], [0.0, 0.0, 4.76], [-3.846, 3.846, 4.76], [-3.846, 7.693, 4.76], [-7.693, 3.846, 4.76], [-0.009, 5.76, 6.124], [-3.857, 1.93, 6.038], [-7.771, 9.665, 6.13], [-0.018, 1.936, 6.126], [-3.835, 5.745, 6.081], [-3.896, 9.557, 6.211], [-7.716, 5.801, 6.179], [-1.977, 2.643, 7.194], [-5.884, 9.904, 7.569], [-5.647, 5.068, 7.422], [-5.721, 2.568, 7.297], [-9.668, 5.888, 7.558], [-1.944, 5.102, 7.399], [1.846, 5.919, 7.628], [-7.577, 6.131, 8.846], [-3.729, 9.202, 8.841], [-2.518, 6.971, 9.251], [-9.648, 7.828, 9.075], [-6.728, 8.504, 9.252], [-5.092, 6.734, 9.294], [-3.739, 4.311, 9.324], [-0.755, 4.529, 9.43], [3.103, 7.374, 9.363], [0.463, 6.985, 9.376], [-2.007, 1.978, 9.392], [-9.298, 3.898, 9.225], [-5.093, 1.826, 9.421], [-6.719, 3.894, 9.412], [-3.744, 5.938, 11.261], [-5.067, 3.409, 11.294], [1.897, 6.403, 11.34], [0.358, 8.742, 11.192], [-8.13, 7.92, 11.219], [-2.198, 3.628, 11.246], [-0.942, 6.191, 11.265], [-6.848, 10.538, 11.204], [-2.51, 8.521, 11.327], [0.655, 3.843, 11.323], [-0.632, 1.306, 11.332], [-9.351, 5.432, 11.291], [-6.581, 5.677, 11.331], [-5.247, 8.274, 11.286], [-7.914, 3.033, 11.325], [0.413, 7.117, 12.762], [1.958, 4.79, 12.786], [3.233, 7.365, 12.764], [-3.68, 4.297, 12.774], [-4.966, 1.737, 12.763], [-2.404, 6.87, 12.784], [-5.224, 6.605, 12.77], [-0.862, 4.553, 12.766], [-6.78, 8.902, 12.737], [-2.144, 1.986, 12.752], [-6.53, 4.039, 12.792], [-9.356, 3.786, 12.75], [0.681, 2.23, 12.785], [-8.04, 6.338, 12.778], [-3.942, 9.162, 12.827], [1.887, 6.432, 13.502], [-3.744, 5.927, 13.496], [-0.931, 6.18, 13.496], [-5.03, 3.362, 13.508], [0.357, 8.748, 13.471], [0.609, 3.865, 13.501], [-8.102, 7.972, 13.481], [-0.671, 1.306, 13.495], [-2.211, 3.618, 13.488], [-6.832, 10.532, 13.462], [-9.39, 5.398, 13.481], [-6.56, 5.666, 13.508], [-2.455, 8.49, 13.521], [-5.296, 8.227, 13.502], [-7.868, 3.109, 13.512], [0.685, 2.241, 15.025], [1.967, 4.801, 15.018], [-0.864, 4.55, 15.003], [-3.681, 4.298, 15.007], [3.249, 7.366, 15.004], [0.418, 7.121, 15.001], [-2.4, 6.86, 15.016], [-5.214, 6.602, 15.017], [-8.048, 6.345, 15.002], [-2.146, 1.99, 14.998], [-4.951, 1.731, 15.007], [-3.942, 9.166, 15.021], [-6.76, 8.915, 14.993], [-6.503, 4.037, 15.022], [-9.334, 3.777, 15.006], [-9.394, 5.406, 16.533], [-8.108, 7.972, 16.528], [0.608, 3.872, 16.536], [-2.214, 3.615, 16.545], [-6.827, 10.535, 16.538], [1.89, 6.436, 16.532], [-0.93, 6.181, 16.546], [-3.748, 5.922, 16.557], [-6.57, 5.665, 16.536], [-0.674, 1.308, 16.532], [0.354, 8.744, 16.55], [-2.466, 8.489, 16.548], [-5.288, 8.229, 16.546], [-5.03, 3.357, 16.551], [-7.854, 3.101, 16.549], [0.667, 2.241, 17.242], [1.951, 4.81, 17.241], [-0.872, 4.551, 17.247], [-3.686, 4.29, 17.242], [3.233, 7.372, 17.236], [0.412, 7.116, 17.238], [-2.404, 6.86, 17.25], [-5.223, 6.599, 17.248], [-8.05, 6.342, 17.231], [-2.151, 1.989, 17.24], [-4.968, 1.727, 17.247], [-3.942, 9.164, 17.244], [-6.764, 8.908, 17.238], [-6.508, 4.03, 17.247], [-9.328, 3.775, 17.244], [-9.402, 5.403, 18.756], [-8.122, 7.973, 18.737], [0.6, 3.87, 18.77], [-2.22, 3.613, 18.802], [-6.836, 10.541, 18.772], [1.883, 6.447, 18.773], [-0.937, 6.179, 18.786], [-3.754, 5.913, 18.798], [-6.577, 5.66, 18.767], [-0.688, 1.307, 18.771], [0.351, 8.745, 18.79], [-2.477, 8.484, 18.784], [-5.287, 8.229, 18.782], [-5.031, 3.356, 18.788], [-7.858, 3.092, 18.785]]}}], "notes_on_the_results": {"notes": ["in 1 of its 2 cells the two crystals have mixed, so the interface isn't abrupt: the barrier there is that of the mixed layer found, and not of the contact's own crystal and face, and the interface energy includes the heat of that reaction, as far as this thin cell and short search let it go", "the search could add or remove atoms at the chemical potentials given, as if from a reservoir, and the interface energy includes what that gained; had the two crystals been their only source, with pure elements left over, the same cells would give 3.52 J/m², or less if those elements reacted in turn"]}, "run_times": ["structure search with the learned potential PET-MAD, 2 runs (219 to 261 atoms): 2,123 to 2,601 s each on 16 vCPUs (AMD EPYC).", "r²SCAN relaxation in our DFT code, 2 runs (219 to 261 atoms): 238 to 1,131 s each on 16 vCPUs (AMD EPYC).", "r²SCAN single point in our DFT code (219 atoms): 1,097 s on 16 vCPUs (AMD EPYC).", "r²SCAN single point in our DFT code (261 atoms): 255 s on 16 vCPUs (AMD EPYC)."]}